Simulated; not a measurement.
{"formula": "La2TlGe2", "space_group": "P4/mbm", "property": "electric field gradients and quadrupole couplings", "method": {"name": "r²SCAN", "program": "dft", "known_error": "In our tests on 74 crystals, 83 quadrupole couplings of various elements lay typically 10% from the measured ones, and within 25% four times in five, though small ones can be far off."}, "notes": ["The gradients are for atoms at rest. Vzz is the tensor's principal value of largest size. A coupling is the size of eQVzz/h, for the isotope's tabulated quadrupole moment Q (Stone, IAEA, INDC(NDS)-0833, 2021).", "Spin–orbit coupling is left out, which can move the gradients at and beside Tl. In our tests it moved some heavy elements' by next to nothing, and Bi's in Bi₂Se₃ by over half.", "We haven't compared a gradient at Tl with measurement, so the known error doesn't cover it."], "caution": "Some of these results are doubtful; see the notes after them.", "structure": {"cell": {"a": 7.896, "c": 4.357}, "sites": [["La", "4g", 0.1815, 0.6815, 0], ["Tl", "2b", 0, 0, 0.5], ["Ge", "4h", 0.388, 0.888, 0.5]], "relaxed_in": "r²SCAN", "starting_structure": "a calculated one from the Alexandria database"}, "values": {"sites": {"La": {"Vzz_1e21_V_per_m2": 11.3, "asymmetry": 0.38, "Vzz_axis": "at right angles to c", "isotope": "139La", "quadrupole_coupling_size_MHz": 56.4, "highest_NQR_line_MHz": 11.9}, "Tl": {"Vzz_1e21_V_per_m2": -21.0, "asymmetry": 0.0}, "Ge": {"Vzz_1e21_V_per_m2": -10.6, "asymmetry": 0.13, "isotope": "73Ge", "quadrupole_coupling_size_MHz": 50.0, "highest_NQR_line_MHz": 8.33}}}, "ground_state": {"method": "r²SCAN", "program": "dft", "energy_above_hull_meV_per_atom": 0, "magnetic_order": "none"}, "notes_on_the_results": {"notes": ["At Tl and Ge, a coarser mesh of k-points may change the gradient by up to a quarter, or by 0.04 × 10²¹ V/m² where it is small."]}, "run_times": {"this_property": ["r²SCAN single point with electric field gradients (10 atoms, 1,536 k-points): 22 s on 16 vCPUs (Intel Xeon).", "r²SCAN single point with electric field gradients (10 atoms, 640 k-points): 51 s on 4 vCPUs (Intel Xeon).", "Together these used 9.3 vCPU-minutes."]}}